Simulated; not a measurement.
{"formula": "KScGeSe3", "space_group": "P2_1/m", "property": "effective masses", "method": {"name": "r²SCAN+rVV10 without spin–orbit coupling or phonons, as the bare bands' conductivity masses, averaged over each edge's carriers at 300 K", "program": "The DFT code and BoltzTraP2 26.3.1", "known_error": "In our tests against HSE06 with spin–orbit coupling, r²SCAN's mean masses were 8% off for the electrons of 12 semiconductors and 13% off for the holes of nine, which were mostly too light."}, "notes": ["A carrier's mass is the harmonic mean over directions.", "The distance to the next band is the least at one k-point, among the states within 0.1 eV of the edge.", "Coordinates of k are in the reciprocal axes of the conventional cell.", "The remaining notes are on the crystal's structure and ground state.", "The gap in r²SCAN+rVV10 is typically 20 to 30% too narrow, by our tests."], "structure": {"cell": {"a": 8.377, "b": 3.883, "c": 10.527, "beta": 109.78}, "sites": [["K", "2e", 0.2244, 0.25, 0.2716], ["Sc", "2e", 0.6302, 0.25, 0.1545], ["Ge", "2e", 0.1294, 0.25, 0.5571], ["Se", "2e", 0.123, 0.25, 0.7868], ["Se", "2e", 0.6047, 0.25, 0.8955], ["Se", "2e", 0.6579, 0.25, 0.4228]], "relaxed_in": "r²SCAN+rVV10", "starting_structure": "a calculated one from the Open Quantum Materials Database"}, "values": {"electron_mass_mₑ": 0.43, "electron_masses_by_direction_mₑ": {"along b": 0.16, "at 11° from a": 1.3, "at 11° from the normal to the ab plane": 6.1}, "electron_density_of_states_mass_mₑ": 0.9, "effective_density_of_conduction_states_at_300_K_per_cm3": 2.1e+19, "conduction_bottom_at": "Γ", "distance_to_the_next_conduction_band_eV": 0.15, "hole_mass_mₑ": 1.0, "hole_masses_by_direction_mₑ": {"along b": 0.56, "along [101]": 0.89, "at 14° from [10−1]": 16}, "hole_density_of_states_mass_mₑ": 2.6, "effective_density_of_valence_states_at_300_K_per_cm3": 1e+20, "valence_top_at": "near k = (0.49, 0.09, −0.49)", "distance_to_the_next_valence_band_eV": 0.57}, "ground_state": {"method": "r²SCAN+rVV10", "program": "dft", "energy_above_hull_meV_per_atom": 3, "magnetic_order": "none"}, "run_times": {"this_property": ["r²SCAN+rVV10 single point with band energies, 6 runs (12 atoms, 30 k-points): from 6 s (bands at 50 k-points) to 37 s (bands at 320 k-points) on 16 vCPUs, summing to 2.4 min.", "r²SCAN+rVV10 single point with band energies (12 atoms, 30 k-points, bands at 1 k-point): 15 s on 4 vCPUs (Intel Xeon).", "BoltzTraP2, band interpolation and Boltzmann transport (12 atoms, 3 bands, 711 irreducible k-points): 19 s on 4 vCPUs (Intel Xeon).", "Together these used 40 vCPU-minutes."]}}